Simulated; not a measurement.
{"material": "amorphous SiO₂/largely crystalline HfO₂ with an oxide layer of 75% Al and 25% Ge", "family": "dipole layers between amorphous silica and largely crystalline hafnia", "design": {"dopant": "Ge", "codopant": "Al", "share": 75}, "added_cations_1e14_per_cm2": {"Al": 5.44, "Ge": 1.81}, "method": "Learned potentials made this structure. NEP89 quenched the two films, and PET-MAD relaxed them, and then, with every mass set to 25 u, melted the middle of the stack at 5000 K, held it at 3200 K for 4.5 ps, cooled it to 1400 K in 9 ps and then to 100 K, and relaxed it. r²SCAN at 500 eV (PAW, Γ point, dipole correction) then relaxed it for up to 12 steps, towards 0.12 eV/Å. Atoms tagged 0 stayed where the potentials put them, and those tagged 2 moved as one body. The undoped stacks' and crystalline oxides' values were calculated beforehand in the DFT code, with the same PAW files. A threshold shift is the vacuum step of a blank, which is the same stack with a layer of HfO₂, less this stack's.", "check_against_measurements": "This method missed its check: for six elements, differences between mean shifts were 0.32 V off, where 0.25 was allowed and predicting no change gives 0.44. That supports a large change's direction, and not its size. The other quantities are unchecked. Measured with Al alone, in other stacks: +40 mV for each 10¹⁴/cm² (Suarez-Segovia et al., IEEE Electron Device Letters), and +0.12 V for 0.56 nm of its oxide (Zheng et al., IEEE Transactions on Electron Devices, 2022). No measured shift was compared for Ge.", "limits": "There is no silicon channel, gate metal or fixed charge, and the layer was put at the interface by hand. The potentials have no explicit long-range electrostatics. PET-MAD's energies favour large dipoles more than r²SCAN's do, so it probably exaggerates differences between layers. The slab's free faces can set its gap. The melt's height is fixed by an assumed volume for each oxide, which the added thickness mostly repeats.", "note": "This is one small glass. Its step scatters from glass to glass by 0.6 to 1.2 V, depending on the layer, so only the mean of many is a prediction. A state's shares are as the DFT code divides it among the atoms, and another division would give other shares.", "zero_of_the_shifts": "The blank only adds HfO₂ to HfO₂, which should shift nothing, yet its vacuum step lies 0.26 ± 0.05 V from that of the stack with no layer, for an unknown cause. So the zero of these shifts is unsure by about that much, and those from the blank were mostly more negative than the measured ones.", "threshold_shift_of_all_cells_V": {"mean": 0.224, "standard_error": 0.083, "cells": 125, "mean_from_the_stack_with_no_layer": 0.476}, "r2SCAN": {"vacuum_step_hafnia_less_silica_eV": -1.08, "slab_gap_eV": 4.38, "highest_filled_state_shares": {"Si": 0.02, "O": 0.96, "Hf": 0.01, "Al": 0.02, "Ge": 0.0}, "lowest_empty_state_shares": {"Si": 0.04, "O": 0.56, "Hf": 0.17, "Al": 0.03, "Ge": 0.19}, "threshold_shift_V": -0.448, "largest_force_left_eV_per_angstrom": 0.077, "dopants": {"Al": {"effective_coordination_number": 4.13, "oxygen_bond_angstrom": 1.797, "share_of_its_oxygens_on_Si": 0.37, "share_of_its_oxygens_on_Hf": 0.53}, "Ge": {"effective_coordination_number": 3.93, "oxygen_bond_angstrom": 1.742, "share_of_its_oxygens_on_Si": 0.5, "share_of_its_oxygens_on_Hf": 0.25}}, "Si_O_Si_bridges": 42, "oxygens_on_one_Si": 12, "O_O_bonds": 0}, "structure_from_the_learned_potentials": {"cell_angstrom": [10.5, 10.5, 29.0], "elements": "Si O O O O O O O O O Si O Si O O Si Si Si O O O O Si O O O O O Si O O Si O O O Si Si O O O O O O O O Si O Si O O Si Si Si O Si Si Si Si O O Si O O Si O O O Si O O Si O O O Hf Hf Hf O O Hf Hf O O O O Hf O O O Hf O O Hf O O O Hf O O Hf Hf Hf O Hf O O O O Hf O Hf O O O Hf Hf O O O O Hf O Hf O Hf O O O O Hf O O O O O O O Hf O O O O Hf Hf Al O O O O O Al O O Ge Al Ge O O O O Al Al O O Al", "tags": "101111111000101100001001001001001111110001001000101111111000110011000111211211111111222211121212121221211221222221112122212122121222112111211222111111111111111111111", "positions_angstrom": [[5.538, 4.791, 12.236], [1.604, 3.578, 8.81], [8.946, 1.616, 9.883], [0.345, 2.996, 11.092], [7.056, 5.299, 12.13], [8.167, 9.64, 9.978], [7.387, 0.271, 12.268], [4.737, 5.347, 10.974], [5.668, 9.444, 10.764], [5.848, 6.997, 9.173], [1.526, 3.075, 7.277], [8.261, 9.441, 5.546], [9.254, 2.738, 11.014], [1.726, 1.472, 7.212], [9.576, 5.87, 12.336], [0.382, 6.286, 13.262], [8.939, 3.014, 6.192], [4.393, 4.19, 7.219], [9.164, 0.213, 7.669], [5.529, 4.785, 6.161], [4.931, 1.404, 10.355], [5.599, 0.946, 6.375], [9.341, 0.075, 6.051], [0.121, 7.719, 13.942], [7.541, 5.536, 7.73], [2.897, 3.779, 6.614], [5.234, 3.188, 12.263], [0.413, 10.182, 5.79], [8.28, 0.438, 8.99], [1.56, 6.485, 12.1], [4.138, 5.215, 8.452], [7.196, 8.347, 6.178], [6.482, 7.246, 15.132], [7.384, 8.205, 12.256], [1.245, 0.969, 9.777], [8.478, 0.971, 13.297], [1.694, 9.902, 9.625], [0.784, 5.194, 14.398], [1.435, 9.415, 8.03], [3.192, 10.084, 6.141], [8.231, 4.339, 5.489], [9.788, 0.036, 13.416], [5.116, 2.912, 7.915], [6.744, 0.899, 8.704], [8.268, 6.632, 10.026], [7.1, 5.345, 6.171], [7.702, 2.66, 7.216], [7.386, 6.855, 8.674], [3.163, 9.989, 10.341], [7.171, 6.848, 5.49], [1.539, 2.562, 10.134], [4.494, 6.224, 9.66], [4.21, 2.146, 11.584], [7.141, 4.545, 15.297], [4.668, 10.377, 9.922], [8.416, 5.553, 11.268], [7.219, 9.492, 11.3], [1.708, 10.411, 6.773], [7.702, 8.119, 7.708], [9.097, 1.572, 5.4], [8.184, 3.846, 16.334], [3.105, 8.46, 12.522], [4.488, 10.1, 8.37], [6.295, 1.896, 7.513], [1.14, 8.69, 10.578], [3.754, 1.008, 12.667], [5.653, 8.899, 6.196], [4.717, 10.113, 6.761], [10.487, 3.394, 6.703], [2.884, 2.832, 10.984], [2.252, 7.697, 11.304], [3.262, 7.198, 10.105], [4.611, 6.009, 23.599], [0.947, 5.975, 19.868], [4.981, 6.13, 18.274], [6.049, 9.512, 22.073], [1.858, 0.665, 16.155], [3.521, 0.323, 17.479], [0.965, 4.643, 17.528], [7.833, 0.938, 19.496], [2.329, 7.81, 19.452], [6.11, 0.74, 18.368], [8.822, 2.621, 19.554], [6.287, 6.127, 19.946], [2.169, 6.011, 23.548], [0.799, 2.511, 22.068], [9.861, 9.511, 23.599], [4.935, 0.762, 21.782], [3.39, 5.748, 19.387], [5.242, 2.467, 17.9], [7.432, 2.606, 17.105], [10.184, 7.761, 21.785], [4.992, 9.468, 18.4], [4.936, 7.76, 21.786], [3.781, 7.854, 18.023], [10.185, 4.262, 21.783], [10.179, 9.569, 18.067], [2.169, 2.511, 23.541], [6.356, 7.733, 17.915], [8.715, 4.259, 23.176], [6.052, 2.511, 22.078], [7.609, 4.216, 19.469], [9.861, 6.01, 23.599], [7.697, 7.794, 19.552], [3.539, 9.623, 19.799], [4.935, 4.26, 21.785], [2.21, 0.758, 21.586], [7.756, 1.152, 14.716], [0.8, 6.012, 22.073], [2.169, 9.514, 23.546], [3.463, 4.258, 23.174], [7.42, 2.514, 23.555], [7.463, 4.256, 21.592], [8.863, 9.526, 19.682], [2.039, 4.183, 19.338], [10.157, 6.129, 18.201], [7.462, 0.766, 21.592], [1.177, 2.488, 19.999], [7.462, 7.76, 21.591], [4.61, 9.51, 23.597], [3.463, 0.759, 23.171], [5.923, 4.324, 18.196], [6.049, 6.01, 22.075], [0.862, 7.794, 18.017], [3.464, 7.759, 23.175], [7.42, 9.514, 23.546], [6.26, 9.309, 19.975], [2.213, 4.262, 21.587], [1.04, 9.538, 19.859], [8.714, 7.76, 23.175], [9.863, 2.509, 23.596], [10.184, 0.76, 21.781], [4.602, 5.603, 16.379], [6.196, 9.722, 16.407], [4.61, 2.508, 23.6], [4.957, 5.416, 13.615], [0.955, 0.718, 17.974], [2.334, 0.797, 19.436], [7.42, 6.012, 23.548], [3.267, 10.213, 14.884], [1.686, 2.5, 15.658], [2.212, 7.76, 21.591], [0.8, 9.511, 22.071], [8.715, 0.76, 23.176], [0.708, 3.97, 15.671], [8.537, 4.891, 17.574], [5.366, 1.655, 15.998], [8.617, 4.129, 10.512], [6.295, 2.562, 19.938], [8.842, 6.074, 19.714], [9.954, 9.192, 14.514], [3.426, 2.696, 18.8], [8.838, 7.833, 17.567], [5.772, 5.604, 15.126], [6.902, 8.489, 13.885], [3.805, 9.857, 13.185], [8.785, 2.367, 12.512], [9.557, 3.432, 15.68], [5.435, 9.604, 13.906], [8.252, 8.872, 15.002], [4.953, 0.06, 15.457], [7.322, 0.945, 16.38], [8.545, 0.243, 17.524], [0.34, 9.814, 15.951], [7.374, 8.244, 16.46]]}, "structure_after_r2SCAN": {"cell_angstrom": [10.5, 10.5, 29.0], "elements": "Si O O O O O O O O O Si O Si O O Si Si Si O O O O Si O O O O O Si O O Si O O O Si Si O O O O O O O O Si O Si O O Si Si Si O Si Si Si Si O O Si O O Si O O O Si O O Si O O O Hf Hf Hf O O Hf Hf O O O O Hf O O O Hf O O Hf O O O Hf O O Hf Hf Hf O Hf O O O O Hf O Hf O O O Hf Hf O O O O Hf O Hf O Hf O O O O Hf O O O O O O O Hf O O O O Hf Hf Al O O O O O Al O O Ge Al Ge O O O O Al Al O O Al", "tags": "101111111000101100001001001001001111110001001000101111111000110011000111211211111111222211121212121221211221222221112122212122121222112111211222111111111111111111111", "positions_angstrom": [[5.486, 4.804, 12.192], [1.604, 3.578, 8.81], [8.952, 1.624, 9.858], [0.308, 3.03, 11.075], [7.002, 5.312, 12.088], [8.164, 9.64, 9.969], [7.308, 0.298, 12.215], [4.696, 5.32, 10.917], [5.635, 9.45, 10.728], [5.848, 6.997, 9.173], [1.526, 3.075, 7.277], [8.261, 9.441, 5.546], [9.219, 2.764, 10.974], [1.726, 1.472, 7.212], [9.51, 5.856, 12.307], [0.301, 6.332, 13.203], [8.939, 3.014, 6.192], [4.393, 4.19, 7.219], [9.164, 0.213, 7.669], [5.529, 4.785, 6.161], [4.904, 1.428, 10.335], [5.599, 0.946, 6.375], [9.341, 0.075, 6.051], [0.002, 7.78, 13.837], [7.541, 5.536, 7.73], [2.897, 3.779, 6.614], [5.214, 3.2, 12.25], [0.413, 10.182, 5.79], [8.28, 0.438, 8.99], [1.475, 6.488, 12.034], [4.138, 5.215, 8.452], [7.196, 8.347, 6.178], [6.305, 7.322, 15.044], [7.326, 8.216, 12.207], [1.218, 0.986, 9.777], [8.379, 1.028, 13.237], [1.671, 9.922, 9.617], [0.698, 5.276, 14.36], [1.435, 9.415, 8.03], [3.192, 10.084, 6.141], [8.231, 4.339, 5.489], [9.691, 0.093, 13.349], [5.116, 2.912, 7.915], [6.744, 0.899, 8.704], [8.272, 6.648, 10.013], [7.1, 5.345, 6.171], [7.702, 2.66, 7.216], [7.386, 6.855, 8.674], [3.137, 10.012, 10.342], [7.171, 6.848, 5.49], [1.511, 2.579, 10.134], [4.479, 6.24, 9.637], [4.182, 2.177, 11.56], [6.908, 4.619, 15.191], [4.643, 10.4, 9.913], [8.367, 5.55, 11.235], [7.181, 9.507, 11.259], [1.708, 10.411, 6.773], [7.702, 8.119, 7.708], [9.097, 1.572, 5.4], [7.975, 3.963, 16.229], [3.002, 8.448, 12.495], [4.488, 10.1, 8.37], [6.295, 1.896, 7.513], [1.1, 8.706, 10.545], [3.702, 1.047, 12.633], [5.653, 8.899, 6.196], [4.717, 10.113, 6.761], [10.487, 3.394, 6.703], [2.857, 2.861, 10.971], [2.193, 7.688, 11.253], [3.241, 7.213, 10.076], [4.298, 6.158, 23.455], [0.656, 6.105, 19.739], [4.707, 6.273, 18.144], [5.737, 9.661, 21.929], [1.664, 0.744, 16.026], [3.302, 0.506, 17.355], [0.714, 4.766, 17.41], [7.573, 1.082, 19.37], [2.062, 7.96, 19.318], [5.868, 0.878, 18.239], [8.541, 2.774, 19.474], [5.991, 6.265, 19.81], [1.856, 6.16, 23.404], [0.486, 2.66, 21.924], [9.549, 9.66, 23.455], [4.622, 0.911, 21.638], [3.109, 5.904, 19.251], [4.986, 2.598, 17.765], [7.225, 2.737, 17.023], [9.871, 7.91, 21.641], [4.725, 9.623, 18.261], [4.623, 7.909, 21.642], [3.523, 8.002, 17.904], [9.872, 4.411, 21.639], [9.942, 9.711, 17.952], [1.856, 2.66, 23.397], [6.099, 7.858, 17.779], [8.402, 4.408, 23.032], [5.74, 2.66, 21.934], [7.33, 4.36, 19.333], [9.549, 6.159, 23.455], [7.427, 7.941, 19.425], [3.259, 9.778, 19.655], [4.622, 4.409, 21.641], [1.898, 0.908, 21.442], [7.641, 1.236, 14.639], [0.487, 6.161, 21.929], [1.856, 9.664, 23.402], [3.15, 4.407, 23.03], [7.107, 2.662, 23.411], [7.15, 4.405, 21.448], [8.588, 9.658, 19.568], [1.776, 4.321, 19.217], [9.898, 6.264, 18.085], [7.15, 0.915, 21.448], [0.898, 2.632, 19.853], [7.149, 7.91, 21.447], [4.297, 9.659, 23.453], [3.15, 0.908, 23.027], [5.656, 4.465, 18.04], [5.736, 6.158, 21.931], [0.609, 7.919, 17.901], [3.151, 7.908, 23.031], [7.107, 9.663, 23.402], [5.966, 9.443, 19.837], [1.9, 4.411, 21.443], [0.756, 9.688, 19.727], [8.401, 7.909, 23.031], [9.55, 2.658, 23.452], [9.871, 0.909, 21.637], [4.34, 5.748, 16.24], [6.014, 9.848, 16.291], [4.298, 2.657, 23.456], [4.824, 5.489, 13.5], [0.733, 0.836, 17.823], [2.069, 0.963, 19.302], [7.107, 6.161, 23.404], [3.118, 10.276, 14.789], [1.485, 2.583, 15.575], [1.899, 7.909, 21.447], [0.487, 9.66, 21.927], [8.402, 0.909, 23.032], [0.521, 4.061, 15.612], [8.291, 5.029, 17.451], [5.211, 1.759, 15.862], [8.568, 4.14, 10.453], [6.004, 2.712, 19.784], [8.559, 6.218, 19.59], [9.799, 9.23, 14.427], [3.163, 2.85, 18.672], [8.59, 7.968, 17.462], [5.559, 5.703, 15.041], [6.759, 8.533, 13.793], [3.664, 9.883, 13.099], [8.703, 2.414, 12.456], [9.351, 3.578, 15.565], [5.3, 9.645, 13.795], [8.092, 8.933, 14.909], [4.816, 0.174, 15.287], [7.104, 1.086, 16.276], [8.324, 0.394, 17.42], [0.157, 9.864, 15.86], [7.157, 8.361, 16.359]]}, "run_times": ["melt and quench of 2 cells with the learned potential PET-MAD, 64 runs (165 atoms): 2,256 to 6,742 s each on 4 vCPUs (AMD EPYC, Intel Xeon).", "r²SCAN relaxation, 128 runs (165 atoms): 96 to 715 s each on 16 vCPUs (AMD EPYC, Intel Xeon).", "HSE06 single point, 4 runs (165 atoms): 383 to 537 s each on 16 vCPUs (AMD EPYC)."]}